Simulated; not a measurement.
{"formula": "NaMgRhH6", "space_group": "F-43m", "property": "elastic stiffness", "method": {"name": "r²SCAN, from the stresses under strains of about 1% with the atoms relaxed, at 0 K", "program": "dft", "known_error": "In our tests of r²SCAN on semiconductors and insulators without moments, the bulk modulus was typically 6% from the measured one (167 crystals), and the shear modulus 4%, mostly too high (57)."}, "notes": ["The constants are the independent ones, in Voigt's notation.", "The first three moduli are a polycrystal's, as Hill's means of Reuss's and Voigt's bounds, and they give the sound speeds and the Debye temperature. The hydrostatic bulk modulus is a single crystal's, in the limit of zero pressure. The minimum conductivity is Cahill's estimate of what vibrations alone would carry in the same solid fully disordered, at high temperature, and isn't the crystal's.", "An elastically stable crystal can still have unstable vibrations.", "The remaining notes are on the crystal's structure and ground state.", "The gap in r²SCAN is typically 20 to 30% too narrow, by our tests."], "values": {"bulk_modulus_GPa": 54.2, "shear_modulus_GPa": 35.4, "young_modulus_GPa": 87.2, "poisson_ratio": 0.23, "elastically_stable": true, "elastic_constants_GPa": {"C11": 104, "C12": 29.1, "C44": 34.0}, "density_g_per_cm3": 3.31, "hydrostatic_bulk_modulus_GPa": 54.2, "bulk_modulus_bounds_GPa": [54.2, 54.2], "shear_modulus_bounds_GPa": [35.4, 35.4], "universal_anisotropy_index": 0.01, "bulk_over_shear_modulus": 1.53, "young_moduli_along_x_y_z_GPa": [91.5, 91.5, 91.5], "linear_compressibilities_along_x_y_z_per_TPa": [6.16, 6.16, 6.16], "longitudinal_sound_speed_km_per_s": 5.54, "transverse_sound_speed_km_per_s": 3.27, "mean_sound_speed_km_per_s": 3.62, "debye_temperature_K": 524, "minimum_lattice_thermal_conductivity_W_per_m_K": 1.6}, "structure": {"cell": {"a": 6.796}, "sites": [["Na", "4a", 0, 0, 0], ["Mg", "4b", 0.5, 0.5, 0.5], ["Rh", "4c", 0.25, 0.25, 0.25], ["H", "24g", 0.0086, 0.25, 0.25]], "relaxed_in": "r²SCAN", "starting_structure": "a calculated one, made by putting other elements into a structure from the Materials Project or the Crystallography Open Database and relaxing it with the learned potential PET-OMat"}, "ground_state": {"method": "r²SCAN", "program": "dft", "energy_above_hull_meV_per_atom": 0, "magnetic_order": "none"}, "run_times": {"this_property": ["r²SCAN relaxation in a fixed cell for the elastic constants, 3 runs (9 atoms, 6×6×6 k-mesh): from 6 s (1 step) to 26 s (5 steps) on 4 vCPUs (Intel Xeon), summing to 50 s."]}}